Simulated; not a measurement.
{"formula": "LiLaP4O12", "space_group": "C2/c", "property": "band gap", "method": {"name": "HSE06, without phonons or spin–orbit coupling, but for the values that name the coupling", "program": "dft"}, "notes": ["Coordinates of k are in the reciprocal axes of the conventional cell."], "values": {"band_gap_eV": 8.13, "gap_type": "direct", "valence_top_at": "Γ", "conduction_bottom_at": "Γ", "least_direct_gap_eV": 8.13, "band_gap_with_spin_orbit_eV": 8.06}, "structure": {"cell": {"a": 16.601, "b": 7.11, "c": 9.929, "beta": 126.52}, "sites": [["Li", "4e", 0, 0.1987, 0.25], ["La", "4e", 0, 0.6968, 0.25], ["P", "8f", 0.1389, 0.0618, 0.1658], ["P", "8f", 0.15, 0.3353, 0.5965], ["O", "8f", 0.0657, 0.0089, 0.2012], ["O", "8f", 0.076, 0.3926, 0.4177], ["O", "8f", 0.115, 0.2237, 0.0529], ["O", "8f", 0.1312, 0.3834, 0.7211], ["O", "8f", 0.1622, 0.1121, 0.5927], ["O", "8f", 0.2431, 0.093, 0.346]], "relaxed_in": "r²SCAN", "starting_structure": "a measured one from the Crystallography Open Database"}, "ground_state": {"method": "r²SCAN", "program": "dft", "energy_above_hull_meV_per_atom": 0, "band_gap_eV": 6.2, "magnetic_order": "none"}, "notes_on_the_results": {"notes": ["The valence bands are as high at a point near k = (0.08, 0.03, −0.31), to within 0.01 eV.", "The gap with spin–orbit coupling is HSE06's, less the 0.07 eV that the coupling takes from the gap in r²SCAN on this structure."], "on_the_method": {"known_error": "In our tests on 19 crystals other than halides to which it gave over 6 eV, HSE06 missed the measured gap, mostly an edge of absorption, by 0.65 eV on average, and was usually too narrow."}}, "run_times": {"this_property": ["HSE06 single point with band energies (36 atoms, 16 k-points, bands at 4 k-points): 43 s on 16 vCPUs (AMD EPYC).", "r²SCAN+SOC single point with band energies (36 atoms, 24 k-points, with a search for the band edges over many further k-points): 41 s on 16 vCPUs (AMD EPYC).", "Together these used 22 vCPU-minutes.", "Of these, the runs added for a study of the band edges with spin–orbit coupling (methods run: r²SCAN+SOC) used 11 vCPU-minutes.", "A calculation may also rest on runs that weren't added for it."]}}